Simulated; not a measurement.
{"formula": "Sr2Pt5Au5", "space_group": "Pmmm", "property": "plasma frequency and Fermi velocity", "method": {"name": "r²SCAN", "program": "The DFT code and BoltzTraP2 26.3.1", "known_error": "In our tests on 28 metals, its plasma frequencies missed the measured ones by 13% in the median and were mostly too high, most of all in the magnets Fe and FeSn, at 1.7 and 2.6 times the measured."}, "notes": ["BoltzTraP2 interpolated the bands from 2625 irreducible k-points. The sums over the Fermi surface are at 300 K, without spin–orbit coupling. The plasma frequency is Drude's, unscreened. All electrons are taken to have one mean free path λ, which isn't calculated. Correlations that make electrons heavier are left out."], "values": {"plasma_frequency_eV": 4.11, "rms_fermi_velocity_1e5_m_per_s": 6.07, "resistivity_times_mean_free_path_1e-16_ohm_m2": 18.9, "lowest_plasma_frequency_eV": 3.48, "highest_plasma_frequency_eV": 4.86, "resistivity_times_mean_free_path_along_best_axis_1e-16_ohm_m2": 15.4, "resistivity_times_mean_free_path_along_worst_axis_1e-16_ohm_m2": 23.6}, "structure": {"cell": {"a": 4.508, "b": 5.507, "c": 9.613}, "sites": [["Sr", "1a", 0, 0, 0], ["Sr", "1g", 0, 0.5, 0.5], ["Pt", "1d", 0.5, 0, 0.5], ["Pt", "4v", 0.5, 0.251, 0.2542], ["Au", "1f", 0.5, 0.5, 0], ["Au", "2q", 0, 0, 0.3325], ["Au", "2r", 0, 0.5, 0.1747]], "relaxed_in": "r²SCAN", "starting_structure": "a calculated one from the Alexandria database"}, "ground_state": {"method": "r²SCAN", "program": "dft", "energy_above_hull_meV_per_atom": 0, "magnetic_order": "none"}, "notes_on_the_results": {"notes": ["The plasma frequency is 4.86 eV along a, 3.87 along b and 3.48 along c, with a root mean square of 4.11. On their own k-mesh, these sums have 0.35 states per eV and atom at the Fermi level.", "The resistivity times λ is 15.4 × 10⁻¹⁶ Ω m² along a, 19.6 along b and 23.6 along c, with a harmonic mean of 18.9."]}, "run_times": {"this_property": ["r²SCAN single point with band energies, 13 runs (12 atoms, 180 k-points): from 12 s (bands at 69 k-points) to 62 s (bands at 320 k-points) on 16 vCPUs, summing to 6.7 min.", "BoltzTraP2, band interpolation and Boltzmann transport, 5 runs (12 atoms, 8 bands): from 6 s (69 irreducible k-points) to 56 s (2,625 irreducible k-points) on 4 vCPUs (AMD EPYC), summing to 89 s.", "Together these used 1.9 vCPU-hours."]}}